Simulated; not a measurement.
{"formula": "CaAu2In2", "space_group": "P2_1/m", "property": "Bader charges", "method": {"name": "r²SCAN, with Bader's analysis of the density", "program": "our DFT code", "known_error": "In our tests on over 100 crystals, our DFT code's and VASP's mean charges of an element differed by 0.01 e in the median, and by about 0.3 e at most, in perchlorates, where our DFT code's match a calculation with all the electrons."}, "notes": ["Sites are numbered by element in the order of the structure's list, and are given only where an element's atoms differ by 0.05 e or more.", "A Bader charge is not an oxidation state: in a salt it's usually smaller, and in an alloy it also counts how the atoms share the space.", "Our own script averages the atoms' charges, and gives any maximum of the density on a bond between two like atoms of a non-metal or metalloid to those atoms.", "Electrons between the atoms, as in an electride, count as an atom's unless the density has a maximum there.", "The values leave out spin–orbit coupling."], "caution": "The crystal's structure or ground state is in some doubt; see the notes after the results.", "values": {"mean_charges_e": {"Ca": 1.44, "Au": -1.08, "In": 0.36}, "charges_of_unlike_sites_e": {"Au1": -1.15, "Au2": -1.02, "In1": 0.45, "In2": 0.28}, "mean_basin_volumes_Å3": {"Ca": 14.6, "Au": 28.1, "In": 23.4}}, "structure": {"cell": {"a": 5.343, "b": 4.814, "c": 9.418, "beta": 104.04}, "sites": [["Ca", "2e", 0.1864, 0.25, 0.2648], ["Au", "2e", 0.1159, 0.25, 0.8961], ["Au", "2e", 0.6736, 0.25, 0.5106], ["In", "2e", 0.2179, 0.25, 0.6232], ["In", "2e", 0.6458, 0.25, 0.9598]], "relaxed_in": "r²SCAN", "starting_structure": "a calculated one from the Alexandria database"}, "ground_state": {"method": "r²SCAN", "program": "our DFT code", "energy_above_hull_meV_per_atom": 38, "magnetic_order": "none"}, "notes_on_the_results": {"notes": ["The remaining notes are on the crystal's structure and ground state.", "Another structure of this formula, one built by analogy with a form of SrAu₂In₂, in space group Pnma, lies 28 meV per atom below the crystal."]}, "run_times": {"this_property": ["Our DFT code, r²SCAN single point with Bader charges (10 atoms, 400 k-points): 25 s on 16 vCPUs (Intel Xeon)."]}}